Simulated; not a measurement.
{"formula": "WC", "space_group": "P-6m2", "property": "dilute substitutional solute", "of": {"solute": "Co"}, "method": {"name": "r²SCAN supercell, relaxed in a fixed cell and corrected for its strain", "program": "dft", "known_error": "In pure non-magnetic metals, plain r²SCAN missed 22 measured heats of solution by 0.13 eV on average and up to 0.5, 32 changes of volume by 0.6 Å³ and up to 3.8, with transition metals' the worst, and 18 bindings with a vacancy by 0.07 eV and up to 0.2, and all three heats at saturation were 0.3 to 0.7 eV too high; no compound was checked."}, "notes": ["One atom of Co took the place of one of W or C in a supercell of 64 atoms that repeats every 9.6 Å, and the atoms were relaxed in the fixed cell. Each of two unlike sites was calculated.", "No site between the atoms was calculated. Each relaxation kept its starting symmetry, so a lower form with less would have been missed. Zero-point motion and the entropy of vibrations are left out.", "The values leave out spin–orbit coupling."], "values": {"replaces": "W", "heat_of_solution_from_its_element_eV": 2.7, "chemical_potential_of_the_replaced_atom_for_that_heat_from_its_element_eV": -0.35, "heat_of_solution_at_saturation_eV": 2.7, "change_of_volume_Å3_per_solute_atom": -3.1, "solute_moment_μB": 1.2}, "structure": {"cell": {"a": 2.912, "c": 2.836}, "sites": [["W", "1a", 0, 0, 0], ["C", "1d", "1/3", "2/3", 0.5]], "relaxed_in": "r²SCAN", "starting_structure": "a measured one from the Crystallography Open Database"}, "ground_state": {"method": "r²SCAN", "program": "dft", "energy_above_hull_meV_per_atom": 0, "magnetic_order": "none"}, "notes_on_the_results": {"notes": ["Its heat of solution on W is 2.70 eV, counted from ferromagnetic fcc Co (space group Fm-3m, lower in r²SCAN than its usual form). That is for the growth of the host that favours the solute most, with a chemical potential, counted from the element at 0 K, of −0.35 eV for W, in equilibrium with elemental C. It would be 5.74 eV on C, in the growth that favours each. None of the compounds of Co that were calculated would form first in that growth, so the heat at saturation is the same. The higher that is, the less dissolves. r²SCAN puts the magnetic metal Co too low in energy beside many of its compounds, so a heat that is counted from it may be some tenths of an eV too high, above all where the solute loses its moment.", "Relaxing moves the nearest atoms: 6 C by 0.03 Å outwards on average. By the cell's stress and the host's bulk modulus, each atom of Co would shrink the crystal by 3.1 Å³, or 29% of a mean atom's volume. For the fixed cell's strain, 0.01 eV has been taken off its energy there. The Co has a moment of 1.25 μB. A real solute's may fluctuate or be screened, which this calculation can't show, and its size and heat depend on it."]}, "run_times": {"this_property": ["Choice of a supercell: 3 s on 16 vCPUs (AMD EPYC).", "r²SCAN single point, 3 runs (2 atoms, 6,912 k-points): 9 to 16 s each on 4 vCPUs (Intel Xeon), summing to 40 s.", "r²SCAN single point, 4 runs (64 atoms): from 42 s (3×3×3 k-mesh, spin-polarised) to 3.9 min (6×6×6 k-mesh, spin-polarised) on 16 vCPUs (AMD EPYC), summing to 7.5 min.", "r²SCAN relaxation in a fixed cell, 5 runs (64 atoms, 3×3×3 k-mesh): from 29 s (4 steps) to 79 s (spin-polarised, 5 steps) on 16 vCPUs (AMD EPYC), summing to 3.6 min.", "Together these used 3.0 vCPU-hours.", "Its runs, timed or not, include those on the perfect crystal, but not any shared ones behind its elements' energies and its competing phases."]}}